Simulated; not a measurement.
{"formula": "SbSI", "space_group": "Pnma", "property": "the elastic constants, and the bulk, shear and Young's moduli", "method": {"name": "small strains, starting from the crystal as relaxed in LDA", "program": "our DFT code", "run_in": "LDA", "as_run": ["Our DFT code strained the relaxed crystal, in LDA."], "by_quantity": ["bulk modulus: LDA, Hill's mean"], "in_general": "The cell is strained slightly along each independent direction, its atoms are relaxed, and the elastic constants are read from the stresses, in the ground state's own method and magnetic order. The moduli are Hill's means for a dense polycrystal at 0 K. They say how a perfect crystal gives at first, and nothing of when it yields or breaks. Our DFT code, VASP or ABINIT gives the forces and stresses, and our own scripts fit the constants to them. Outside our DFT code they also relax the atoms, and they correct VASP's stress for its cutoff.", "caveats": ["The moduli of chains, molecules or separate atoms can depend strongly on how dispersion forces are treated. In our tests on seven such crystals, rVV10 multiplied r²SCAN's bulk modulus by 1.0 to 2.1, most in a noble gas and least in those with hydrogen bonds."]}, "notes": ["Our DFT code strained the relaxed crystal, in LDA.", "The moduli of chains, molecules or separate atoms can depend strongly on how dispersion forces are treated. In our tests on seven such crystals, rVV10 multiplied r²SCAN's bulk modulus by 1.0 to 2.1, most in a noble gas and least in those with hydrogen bonds."], "values": {"bulk_modulus_in_GPa": 26, "shear_modulus_in_GPa": 14, "Young's_modulus_in_GPa": 37}, "structure": {"cell": {"a": 8.294, "b": 4.014, "c": 9.937}, "sites": [["Sb", "4c", 0.1276, 0.25, 0.1243], ["S", "4c", 0.3411, 0.25, 0.4511], ["I", "4c", 0.0108, 0.25, 0.6692]], "relaxed_in": "LDA", "starting_structure": "a measured one from the Crystallography Open Database"}, "notes_on_the_results": {"notes": ["Elastic constants in GPa (atoms relaxed under strains of about 1%, x along a and y in the plane of a and b): C₁₁ = 40.6, C₁₂ = 16.2, C₁₃ = 10.8, C₂₂ = 70.4, C₂₃ = 22.8, C₃₃ = 37.5, C₄₄ = 27.6, C₅₅ = 6.9, C₆₆ = 13.2.", "A polycrystal, by Hill's mean: bulk modulus 26.0 GPa, shear modulus 14.5 GPa, Young's modulus 36.6 GPa, Poisson's ratio 0.27."]}, "run_times": {"this_calculation": ["Our DFT code, LDA relaxation in a fixed cell for the elastic constants, 6 runs (12 atoms, 60 k-points): from 12 s to 42 s (both of those: 6 steps) on 16 vCPUs, summing to 2.5 min.", "Our DFT code, LDA relaxation in a fixed cell for the elastic constants (12 atoms, 60 k-points, 5 steps): 58 s on 4 vCPUs (Intel Xeon).", "Together these used 43 vCPU-minutes."]}}